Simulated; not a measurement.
{"formula": "NaCrF6", "space_group": "Pnma", "property": "electronic permittivity and Born charges", "method": {"name": "HSE06 perturbation theory, with the ions held, on the structure from r²SCAN+U (U = 1 eV on Cr), in its magnetic order", "program": "dft", "known_error": "In our tests of HSE06 on 15 magnetic insulators, beside four in which it gave no value or didn't finish, the electronic permittivity was typically 6% from the measured one, and no crystal's mean error was much over 10%, except in two compounds of Eu, whose values were 20 and 51% too high."}, "notes": ["The indices and the reflectance, at normal incidence, hold well below the gap and above the vibrations, and the polarisability is by Clausius and Mossotti's relation. A single permittivity is a mean over directions, and the single index and the reflectance follow from the mean electronic permittivity. The principal indices are listed lowest first, and the birefringence is their spread.", "Tensors have x along a and y in the plane of a and b, and a Born tensor is that of the atom at its site's listed position, with a row for each direction of the field. An element's sites are numbered in the structure's order.", "The structure's stability wasn't tested in HSE06.", "The remaining notes are on the crystal's structure and ground state.", "In our tests on five chlorides and bromides, the gap in r²SCAN with a U was up to 1.5 eV too narrow. We have tested no fluoride, whose gap may be several eV too narrow.", "r²SCAN+U can choose the wrong magnetic order, or give one to a crystal that really has none."], "caution": "Some of these results are doubtful; see the notes after them.", "structure": {"cell": {"a": 9.417, "b": 5.836, "c": 7.603}, "sites": [["Na", "4c", 0.0028, 0.25, 0.1651], ["Cr", "4c", 0.23, 0.25, 0.6169], ["F", "4c", 0.1653, 0.25, 0.4003], ["F", "4c", 0.305, 0.25, 0.8217], ["F", "8d", 0.1072, 0.0339, 0.6749], ["F", "8d", 0.1419, 0.5365, 0.0494]], "relaxed_in": "r²SCAN+U (U = 1 eV on Cr)", "starting_structure": "a calculated one from the Materials Project"}, "values": {"electronic_permittivity": 2.33, "refractive_index": 1.53, "principal_refractive_indices": [1.519, 1.519, 1.544], "birefringence": 0.025, "reflectance_below_the_gap": 0.044, "electronic_polarisability_Å3_per_formula_unit": 7.67, "electronic_permittivity_tensor": [[2.31, 0, 0], [0, 2.31, 0], [0, 0, 2.38]], "born_charges_e": [{"site": "Na", "mean": 1.3, "tensor": [[1.37, 0, -0.03], [0, 1.3, 0], [0.16, 0, 1.22]]}, {"site": "Cr", "mean": 4.45, "tensor": [[4.3, 0, 0.15], [0, 4.36, 0], [0, 0, 4.7]]}, {"site": "F1", "mean": -0.99, "tensor": [[-0.7, 0, -0.52], [0, -0.51, 0], [-0.46, 0, -1.76]]}, {"site": "F2", "mean": -0.86, "tensor": [[-0.6, 0, -0.45], [0, -0.46, 0], [-0.49, 0, -1.51]]}, {"site": "F3", "mean": -0.95, "tensor": [[-1.05, -0.69, 0.23], [-0.69, -1.19, 0.35], [0.24, 0.31, -0.61]]}, {"site": "F4", "mean": -1.0, "tensor": [[-1.14, -0.63, -0.2], [-0.73, -1.16, -0.28], [-0.26, -0.26, -0.71]]}]}, "ground_state": {"method": "r²SCAN+U", "program": "dft", "energy_above_hull_meV_per_atom": 0, "magnetic_order": "ferromagnetic", "kind_of_order_is_decided_in_this_method": false}, "notes_on_the_results": {"notes": ["Where the gap without exact exchange is narrow or closed, as it is here, HSE06's electronic permittivity can be far off.", "The remaining notes are on the crystal's structure and ground state.", "The magnetic order is undecided, since the lowest states are too close to rank with confidence.", "The gap depends on the order: in r²SCAN+U and on the same k-points, another state, with opposed spins and no net moment, has a gap that is 0.13 eV wider."]}, "run_times": {"this_property": ["HSE06 single point (32 atoms, 24 k-points, spin-polarised): 13 min on 16 vCPUs (Intel Xeon).", "HSE06 DFPT permittivity and Born charges with their ground state (32 atoms, 24 k-points, further k-points of its own for the field's response, spin-polarised): 21 min on 32 vCPUs (Intel Xeon).", "Together these used 15 vCPU-hours."]}}